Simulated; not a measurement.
{"material": "amorphous Ga₃₆In₃₃Sn₃₁ oxide", "nominal_atomic_percent": {"Ga": 13.56, "In": 12.43, "O": 62.34, "Sn": 11.68}, "how_its_cells_were_made": "The learned potential PET-MAD-S 1.6 cooled 6 melts of about 100 atoms (starting temperature 3600 to 3900 K) at 80 to 86 K/ps, with its pressure corrected to DFT's, to 45% of their starting temperature, and then to 300 K in a few ps. VASP, in r²SCAN+rVV10 without spin, then relaxed each glass's atoms and volume at 0 K. Springs kept the hot anions from pairing. So fast a quench leaves more disorder than a real glass has, and the composition may really crystallise or unmix.", "cells": 6, "density": {"method": "The volume that VASP's r²SCAN+rVV10 gave after the learned potential's quench.", "known_error": "It was 4% from the measured density (root mean square) in 45 oxide glasses and dense films.", "g_per_cm3": 6.24}, "thermal_conductivity": {"method": "Calculated by the harmonic theory of Allen and Feldman, in r²SCAN+rVV10 without spin, by our plane-wave PAW DFT code. That relaxed each cell's atoms again at its volume, to 0.003 eV/Å, and found its force constants by perturbation theory, at 500 eV and Γ. They were interpolated to 4×4×4 wavevectors, with the long-ranged forces of the Born charges. A mode's diffusivity sums its couplings to the others by the heat flux, and we gave that sum's delta function a Gaussian's standard deviation of 1 to 1.1 meV, which is four spacings of the lower half of the modes. The modes have Bose–Einstein statistics, and the structure is frozen at every temperature. Anharmonicity, the long free paths of sound waves, any electrons' heat and a film's interfaces are left out.", "known_error": "It usually reads low, and it failed its check on films. For about 55 bulk oxide glasses at room temperature, it gave a median 0.8 of the measured value, and 0.65 to 1.1 for eight in ten. About a quarter of those were measured as diffusivities, which we multiplied by our own heat capacities. For 19 oxide and nitride films the median was 0.8 too, but that range was 0.5 to 1.6, and it predicted the changes between one laboratory's films no better than assuming none. In–Zn and In–Ga–Zn oxides read 0.45 to 0.75, and no oxide of Hf or Zr could be checked. Other temperatures are nearly unchecked, and the cold values can be much lower still, as Si₃N₄'s was at 100 K.", "numerical_tests": "In tests on three to fourteen oxide cells each, other k-points, a higher cutoff or HSE06 moved the value at 300 K by under 2%. Twice the atoms moved Al₂O₃'s by 2%, and SiO₂'s by −1 ± 8%. VASP's force constants, with our own sum, agreed within 3% in two cells.", "at_300_k_w_per_m_k": 0.803, "its_standard_error_over_the_cells": 0.007, "by_cell_at_300_k_w_per_m_k": {"1": 0.821, "2": 0.801, "3": 0.782, "4": 0.81, "5": 0.784, "6": 0.819}, "thermal_diffusivity_at_300_k_mm2_per_s": 0.323, "by_temperature_w_per_m_k": {"100 K": 0.446, "150 K": 0.589, "200 K": 0.687, "250 K": 0.755, "300 K": 0.803, "400 K": 0.862, "500 K": 0.895, "600 K": 0.914}}, "minimum_thermal_conductivity": {"method": "Cahill and Pohl's formula, for comparison, with the speeds of sound from Voigt's averages of VASP's r²SCAN+rVV10 elastic constants. For those a learned potential proposed how the ions follow a strain.", "known_error": "For about 75 oxides and nitrides, the value at 300 K was a median 1.0 times the measured one, and 0.7 to 1.6 for eight in ten. Such cells' Young's moduli average about a fifth under the measured ones, so the speeds are probably a tenth low.", "longitudinal_and_transverse_speeds_km_per_s": [5.21, 2.66], "at_300_k_w_per_m_k": 0.96, "at_high_temperature_w_per_m_k": 1.1}, "thermodynamics": {"method": "Our harmonic sums over the same r²SCAN+rVV10 modes of our DFT code, at constant volume.", "known_error": "They weren't checked against measurements. They leave out anharmonicity, expansion, the glass transition and the configurational entropy.", "heat_capacity_j_per_g_k": {"100 K": 0.172, "150 K": 0.253, "200 K": 0.316, "250 K": 0.364, "300 K": 0.399, "400 K": 0.444, "500 K": 0.469, "600 K": 0.484}, "vibrational_entropy_at_300_k_j_per_k_and_mole_of_atoms": 20.4, "zero_point_energy_mev_per_atom": 67.0}, "vibrations": {"method": "Our sums over the same harmonic r²SCAN+rVV10 modes and Allen–Feldman diffusivities of our DFT code, with the cells pooled. A participation ratio is 1 where all atoms share a mode's energy equally.", "known_error": "They weren't checked against measurements. In four cells of various glasses, VASP's wavenumbers agreed within about 5 cm⁻¹ (root mean square). So small a cell describes the lowest band poorly, and overstates a localised mode's participation ratio.", "columns": ["per cent of the modes", "their mean diffusivity in mm²/s", "per cent of the conductivity at 300 K", "their mean participation ratio at Γ", "per cent of the infrared intensity at Γ, by the Born charges of every cell"], "by_wavenumber_per_cm": {"0 to 50": [1.6, 0.899, 5.8, 0.18, 0.2], "50 to 100": [7.8, 0.506, 15.9, 0.27, 1.2], "100 to 150": [10.6, 0.44, 18.5, 0.33, 2.1], "150 to 200": [10.1, 0.389, 15.1, 0.39, 4.3], "200 to 250": [9.2, 0.327, 11.1, 0.41, 6.2], "250 to 300": [8.2, 0.266, 7.8, 0.38, 7.3], "300 to 350": [6.4, 0.206, 4.4, 0.34, 6.8], "350 to 400": [5.4, 0.186, 3.2, 0.25, 8.3], "400 to 450": [5.5, 0.198, 3.1, 0.24, 11.0], "450 to 500": [5.8, 0.235, 3.7, 0.24, 14.2], "500 to 550": [5.9, 0.239, 3.5, 0.25, 11.8], "550 to 600": [5.6, 0.231, 2.9, 0.24, 8.7], "600 to 650": [5.3, 0.212, 2.3, 0.21, 6.5], "650 to 700": [4.8, 0.186, 1.6, 0.18, 4.8], "700 to 750": [4.0, 0.133, 0.9, 0.13, 3.4], "750 to 800": [2.9, 0.082, 0.3, 0.08, 2.4], "800 to 850": [0.8, 0.021, 0.0, 0.03, 0.5], "850 to 900": [0.1, 0.006, 0.0, 0.01, 0.2]}}, "dielectric_response": {"method": "Perturbation theory in r²SCAN+rVV10 by our DFT code, on a shifted 2×2×2 mesh, with the ions' part from the harmonic modes at Γ. One soft mode can dominate that part in a cell, so these are medians over every cell.", "known_error": "These weren't themselves checked against measurements. In 356 oxide cells both constants were a median 2% above those of a method in VASP, whose static constant erred by about 25% against measured oxides. That one was 1.6 to 1.8 times too high for five of nine films with much La or Zr, and only 0.4 to 0.6 of the four highest measured constants, those of Nb₂O₅, SrTa₂O₆, LaLuO₃ and a bismuth borate.", "electronic_dielectric_constant": 4.11, "static_dielectric_constant": 14.4, "mean_born_charges_e": {"Ga": 3.01, "In": 3.32, "O": -2.07, "Sn": 4.0}}, "run_times": ["r²SCAN+rVV10 relaxation, perturbation theory with a field and Allen–Feldman sums in our DFT code, 6 runs (98 to 101 atoms): 630 to 716 s each on 16 vCPUs (AMD EPYC)."]}